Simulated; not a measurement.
{"series": "Al(C2H5)3F* + RuF4* → Al(C2H5)2F* + Ru(C2H5)F4*, on the clean faces of conductors", "what_changes": "the face", "about": "These values are gathered from the members' own records, and the series may have further members that aren't given here. A pair of members is compared in the methods that have both. The methods disagree on it if two put it in opposite orders, each by more than any stated margin, and it's otherwise too close to tell if one is within that margin. Signs are counted likewise. A percentage is null where the mean size is within the margin. Agreement between methods doesn't show that they're right.", "quantities": [{"quantity": "the reaction's energy, in eV", "methods_and_checks": ["Plane-wave PAW DFT. rev-vdW-DF2 made the structures and vibrations, from starts that learned potentials proposed, and r²SCAN+rVV10, optB88-vdW and RPBE are single points on those structures. optB88-vdW is close kin to rev-vdW-DF2, so their agreement shows little, and RPBE has no dispersion, so it binds large fragments too weakly. A star marks what is adsorbed. Each fragment is alone in its cell on a clean face, where a film that grows is crowded and rough. Energies are electronic, with no zero-point energy unless they say so. Against 9 binding energies of H, O and small molecules on Ru, Rh and Ir, derived from measurements, the mean absolute error was 0.33 eV (29% of the mean size) in rev-vdW-DF2, 0.49 (43%) in r²SCAN+rVV10, 0.33 (29%) in optB88-vdW and 0.29 (25%) in RPBE. In rev-vdW-DF2, all of them were too strong. RPBE's error is mostly that of NH₃ and two alkanes, which it binds too weakly or not at all. In rev-vdW-DF2, 7 differences between them of over 0.2 eV (0.61 on average) were 25% off, and 100% had the right sign. So rev-vdW-DF2 missed our pass mark (0.2 eV and 25%, with differences under 50% off and 85% right in sign). Trends between faces are barely tested. No measured case had a halogen, a precursor or a large ligand, or was on Mo or a compound. In all 26 whole reactions that were checked against tabulated enthalpies (of metal halides, carbonyls and RuO₄), all four methods put the way from the gaseous precursor to the film too far uphill, by a mean 1.6 to 1.9 eV a molecule (47% to 57% of the mean size). Their spread doesn't show this error, and how it's shared among the steps is unknown."], "members": [{"member": "RuAl(100)", "rev-vdW-DF2": -0.23, "r²SCAN+rVV10": -0.32, "optB88-vdW": -0.1, "RPBE": -0.13}, {"member": "RuAl(110)", "note": "RuF4* has a moment, but r²SCAN+rVV10 would make the whole slab a magnet. So that method ran without spin, and its energy includes rev-vdW-DF2's change with spin, of -0.00 eV.", "rev-vdW-DF2": -0.22, "r²SCAN+rVV10": -0.21, "optB88-vdW": -0.31, "RPBE": -0.64}]}, {"quantity": "the barrier, as the rise from the reactants to the highest of them, the top and the products, in eV"}]}